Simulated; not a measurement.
{"material": "amorphous SiO₂/largely crystalline HfO₂ with an oxide layer of 50% Ce and 50% Ti", "family": "dipole layers between amorphous silica and largely crystalline hafnia", "design": {"dopant": "Ti", "codopant": "Ce", "share": 50}, "added_cations_1e14_per_cm2": {"Ce": 3.63, "Ti": 3.63}, "method": "Learned potentials made this structure. NEP89 quenched the two films, and PET-MAD relaxed them, and then, with every mass set to 25 u, melted the middle of the stack at 5000 K, held it at 3200 K for 4.5 ps, cooled it to 1400 K in 9 ps and then to 100 K, and relaxed it. r²SCAN at 500 eV (PAW, Γ point, dipole correction) then relaxed it for up to 12 steps, towards 0.12 eV/Å. Atoms tagged 0 stayed where the potentials put them, and those tagged 2 moved as one body. The undoped stacks' and crystalline oxides' values were calculated beforehand in the DFT code, with the same PAW files. A threshold shift is the vacuum step of a blank, which is the same stack with a layer of HfO₂, less this stack's.", "check_against_measurements": "This method missed its check: for six elements, differences between mean shifts were 0.32 V off, where 0.25 was allowed and predicting no change gives 0.44. That supports a large change's direction, and not its size. The other quantities are unchecked. No measured shift was compared for Ce. Measured with Ti alone, in other stacks: about +0.25 V for 1 nm of its oxide (Maeng et al., Applied Physics Letters 96, 082905, 2010).", "limits": "There is no silicon channel, gate metal or fixed charge, and the layer was put at the interface by hand. The potentials have no explicit long-range electrostatics. PET-MAD's energies favour large dipoles more than r²SCAN's do, so it probably exaggerates differences between layers. The slab's free faces can set its gap. The melt's height is fixed by an assumed volume for each oxide, which the added thickness mostly repeats.", "note": "This is one small glass. Its step scatters from glass to glass by 0.6 to 1.2 V, depending on the layer, so only the mean of many is a prediction. A state's shares are as the DFT code divides it among the atoms, and another division would give other shares.", "zero_of_the_shifts": "The blank only adds HfO₂ to HfO₂, which should shift nothing, yet its vacuum step lies 0.26 ± 0.05 V from that of the stack with no layer, for an unknown cause. So the zero of these shifts is unsure by about that much, and those from the blank were mostly more negative than the measured ones.", "threshold_shift_of_all_cells_V": {"mean": -0.348, "standard_error": 0.055, "cells": 124, "mean_from_the_stack_with_no_layer": -0.085}, "r2SCAN": {"vacuum_step_hafnia_less_silica_eV": -0.696, "slab_gap_eV": 0.717, "highest_filled_state_shares": {"O": 0.94, "Si": 0.0, "Hf": 0.04, "Ce": 0.01, "Ti": 0.01}, "lowest_empty_state_shares": {"O": 0.04, "Si": 0.0, "Hf": 0.0, "Ce": 0.96, "Ti": 0.0}, "threshold_shift_V": -0.889, "largest_force_left_eV_per_angstrom": 0.078, "dopants": {"Ce": {"effective_coordination_number": 5.05, "oxygen_bond_angstrom": 2.207, "share_of_its_oxygens_on_Si": 0.4, "share_of_its_oxygens_on_Hf": 0.65}, "Ti": {"effective_coordination_number": 4.57, "oxygen_bond_angstrom": 1.887, "share_of_its_oxygens_on_Si": 0.22, "share_of_its_oxygens_on_Hf": 0.72}}, "Si_O_Si_bridges": 39, "oxygens_on_one_Si": 18, "O_O_bonds": 0}, "structure_from_the_learned_potentials": {"cell_angstrom": [10.5, 10.5, 29.0], "elements": "O O Si O O O O Si O O O Si O O O Si O Si Si O O O O O O O Si O Si Si O O O Si O O Si O Si O Si O O O O Si O O Si O Si O O O O Si O O Si O O Si Si O O Si Si O Si Si O O O Hf O Hf O Hf Hf Hf Hf Hf O O O O O Hf O O O O O O O Hf O Hf O Hf O Hf O O Hf O Hf O Hf O O O Hf O O O O Hf O O O O O Hf O Hf Hf O O O Hf O Hf O O O O Hf O Hf O O O O O O O O O Ce O Ce O O O O Ti Ti O O Ce O O O Ti Ce Ti O", "tags": "011101100111100111110100110110010101000001100110000011000111101100001101111222121222221211121211222122211122121111222122121211211211111122222121111111111111111111111111", "positions_angstrom": [[8.967, 6.445, 8.125], [5.916, 3.397, 13.956], [1.918, 2.781, 11.683], [5.023, 6.973, 9.518], [9.405, 0.626, 8.011], [1.854, 6.538, 12.661], [9.036, 4.918, 10.211], [9.169, 3.607, 6.256], [5.308, 5.463, 5.298], [6.836, 5.857, 14.4], [10.202, 7.873, 13.477], [1.246, 7.993, 13.008], [4.65, 0.501, 11.682], [7.286, 8.563, 7.889], [1.901, 3.538, 7.538], [1.785, 10.258, 10.839], [0.694, 0.278, 9.795], [2.048, 4.321, 8.944], [9.689, 10.452, 9.433], [2.931, 9.703, 9.808], [4.008, 9.13, 7.378], [3.617, 4.768, 9.15], [6.119, 5.39, 7.73], [0.86, 5.498, 8.799], [6.088, 9.542, 10.178], [6.556, 1.729, 10.3], [3.455, 10.267, 8.374], [8.392, 2.963, 11.844], [1.997, 2.278, 16.047], [6.698, 5.622, 6.178], [3.082, 10.198, 5.216], [1.339, 9.027, 11.739], [2.336, 0.606, 7.55], [7.763, 1.517, 11.391], [7.866, 4.524, 5.831], [1.994, 1.126, 11.764], [9.377, 0.523, 6.384], [7.292, 7.122, 5.823], [1.704, 3.716, 5.936], [3.676, 7.601, 5.082], [1.979, 0.696, 5.955], [2.245, 0.713, 15.608], [5.657, 7.873, 11.957], [3.804, 6.419, 7.262], [4.608, 0.813, 8.896], [5.928, 4.989, 13.374], [8.834, 0.576, 10.631], [8.884, 2.026, 5.932], [8.414, 7.812, 8.8], [9.402, 3.874, 7.842], [4.685, 5.792, 8.453], [0.396, 0.261, 5.807], [1.679, 3.314, 10.16], [3.386, 3.213, 12.265], [2.661, 4.949, 5.373], [9.754, 5.168, 8.746], [0.123, 4.007, 5.574], [0.964, 3.57, 12.741], [6.107, 2.958, 15.597], [6.66, 4.929, 11.871], [7.558, 7.402, 10.128], [7.172, 8.71, 6.255], [8.266, 4.608, 11.614], [5.542, 9.829, 18.065], [8.358, 9.813, 5.886], [4.127, 9.036, 5.761], [3.829, 6.07, 5.68], [2.122, 2.226, 5.379], [6.023, 7.885, 10.399], [5.433, 0.557, 10.254], [5.762, 9.239, 5.589], [9.563, 8.84, 9.236], [7.52, 4.379, 20.373], [9.141, 0.493, 19.75], [0.778, 8.247, 16.414], [3.929, 9.443, 22.383], [0.428, 5.562, 23.863], [2.176, 1.606, 23.486], [3.934, 8.374, 18.498], [7.425, 4.199, 22.393], [5.653, 5.951, 19.768], [2.178, 6.859, 23.491], [9.167, 5.609, 21.911], [7.429, 8.007, 23.918], [9.165, 0.358, 21.9], [0.427, 8.005, 23.913], [3.973, 9.664, 20.204], [0.427, 4.196, 22.388], [7.421, 9.792, 20.271], [3.897, 6.995, 20.065], [2.498, 2.536, 17.601], [5.68, 8.329, 22.102], [6.022, 2.006, 18.308], [2.176, 5.608, 21.907], [0.423, 4.402, 20.212], [2.516, 4.899, 13.594], [7.425, 2.754, 23.915], [7.427, 9.445, 22.383], [9.174, 3.083, 22.099], [9.26, 5.865, 19.813], [9.176, 8.329, 22.099], [0.426, 9.444, 22.384], [7.422, 0.312, 23.857], [1.21, 5.023, 17.91], [8.546, 7.054, 14.154], [0.464, 9.756, 20.288], [9.173, 1.608, 23.485], [5.675, 3.082, 22.101], [2.249, 0.554, 19.784], [5.678, 5.611, 21.909], [8.984, 2.052, 18.352], [7.385, 8.756, 13.801], [0.201, 3.241, 18.346], [0.631, 1.722, 19.609], [3.928, 0.309, 23.856], [2.179, 3.079, 22.096], [0.427, 2.752, 23.908], [0.36, 8.532, 18.562], [5.674, 0.359, 21.897], [3.928, 8.004, 23.913], [0.432, 7.062, 20.134], [2.177, 8.329, 22.099], [3.866, 8.773, 16.366], [5.679, 6.858, 23.496], [9.692, 6.892, 17.972], [4.36, 3.18, 18.32], [5.675, 1.605, 23.486], [4.834, 3.552, 16.381], [3.824, 4.473, 19.864], [0.419, 0.311, 23.856], [5.805, 0.486, 19.766], [7.444, 1.778, 20.25], [2.085, 5.876, 19.724], [2.193, 7.256, 18.226], [8.983, 5.333, 12.88], [5.842, 1.342, 15.435], [7.424, 5.562, 23.873], [9.176, 6.859, 23.495], [3.924, 2.751, 23.915], [3.927, 4.196, 22.39], [2.174, 0.356, 21.903], [2.735, 3.04, 14.817], [3.927, 5.561, 23.865], [0.444, 2.789, 16.261], [2.132, 9.83, 18.178], [7.106, 0.657, 12.576], [4.402, 5.447, 13.414], [9.177, 1.632, 14.265], [1.733, 5.676, 15.287], [4.22, 1.527, 13.605], [7.492, 6.754, 19.461], [7.483, 6.044, 17.074], [2.109, 8.78, 14.164], [3.937, 1.671, 19.708], [7.639, 7.834, 16.075], [8.946, 4.473, 18.306], [6.166, 9.504, 12.737], [0.651, 6.294, 16.565], [5.409, 7.035, 17.97], [9.509, 5.85, 15.589], [6.084, 9.546, 16.015], [4.968, 9.875, 14.059], [6.082, 4.514, 18.394], [9.362, 9.768, 18.24], [7.506, 3.1, 18.945], [9.449, 3.392, 14.465], [2.218, 9.336, 15.865], [7.54, 3.56, 16.045]]}, "structure_after_r2SCAN": {"cell_angstrom": [10.5, 10.5, 29.0], "elements": "O O Si O O O O Si O O O Si O O O Si O Si Si O O O O O O O Si O Si Si O O O Si O O Si O Si O Si O O O O Si O O Si O Si O O O O Si O O Si O O Si Si O O Si Si O Si Si O O O Hf O Hf O Hf Hf Hf Hf Hf O O O O O Hf O O O O O O O Hf O Hf O Hf O Hf O O Hf O Hf O Hf O O O Hf O O O O Hf O O O O O Hf O Hf Hf O O O Hf O Hf O O O O Hf O Hf O O O O O O O O O Ce O Ce O O O O Ti Ti O O Ce O O O Ti Ce Ti O", "tags": "011101100111100111110100110110010101000001100110000011000111101100001101111222121222221211121211222122211122121111222122121211211211111122222121111111111111111111111111", "positions_angstrom": [[8.967, 6.445, 8.125], [6.522, 3.267, 13.973], [2.234, 2.698, 11.615], [5.025, 6.964, 9.523], [9.405, 0.626, 8.011], [2.382, 6.453, 12.565], [9.153, 4.946, 10.232], [9.169, 3.607, 6.256], [5.308, 5.463, 5.298], [7.324, 5.751, 14.558], [10.789, 7.686, 13.648], [1.772, 7.881, 13.024], [4.739, 0.497, 11.655], [7.286, 8.563, 7.889], [1.901, 3.538, 7.538], [1.888, 10.193, 10.852], [0.737, 0.17, 9.843], [2.055, 4.326, 8.939], [9.748, 10.393, 9.4], [2.987, 9.631, 9.782], [4.008, 9.13, 7.378], [3.625, 4.77, 9.14], [6.119, 5.39, 7.73], [0.86, 5.498, 8.799], [6.124, 9.508, 10.147], [6.639, 1.678, 10.249], [3.455, 10.267, 8.374], [8.583, 2.876, 11.68], [2.804, 2.015, 16.015], [6.698, 5.622, 6.178], [3.082, 10.198, 5.216], [1.59, 8.966, 11.816], [2.336, 0.606, 7.55], [7.868, 1.476, 11.32], [7.866, 4.524, 5.831], [2.162, 1.074, 11.685], [9.377, 0.523, 6.384], [7.292, 7.122, 5.823], [1.704, 3.716, 5.936], [3.676, 7.601, 5.082], [1.979, 0.696, 5.955], [3.164, 0.468, 15.588], [5.729, 7.838, 11.956], [3.804, 6.419, 7.262], [4.608, 0.813, 8.896], [6.403, 4.896, 13.54], [8.846, 0.412, 10.615], [8.884, 2.026, 5.932], [8.414, 7.812, 8.8], [9.402, 3.874, 7.842], [4.685, 5.792, 8.453], [0.396, 0.261, 5.807], [1.791, 3.288, 10.156], [3.737, 3.137, 12.106], [2.661, 4.949, 5.373], [9.754, 5.168, 8.746], [0.123, 4.007, 5.574], [1.378, 3.479, 12.759], [6.858, 2.75, 15.563], [6.995, 4.945, 11.997], [7.582, 7.407, 10.135], [7.172, 8.71, 6.255], [8.544, 4.518, 11.662], [6.41, 9.54, 17.984], [8.358, 9.813, 5.886], [4.127, 9.036, 5.761], [3.829, 6.07, 5.68], [2.122, 2.226, 5.379], [6.038, 7.859, 10.384], [5.494, 0.526, 10.212], [5.762, 9.239, 5.589], [9.616, 8.794, 9.171], [8.496, 4.05, 20.306], [10.077, 0.196, 19.694], [1.701, 7.881, 16.395], [4.876, 9.106, 22.326], [1.374, 5.225, 23.806], [3.123, 1.27, 23.429], [4.833, 8.076, 18.475], [8.371, 3.862, 22.336], [6.51, 5.624, 19.771], [3.124, 6.522, 23.434], [10.114, 5.273, 21.854], [8.376, 7.67, 23.86], [10.112, 0.022, 21.842], [1.374, 7.668, 23.856], [4.902, 9.354, 20.147], [1.374, 3.859, 22.331], [8.352, 9.468, 20.185], [4.823, 6.705, 20.062], [3.317, 2.322, 17.558], [6.627, 7.992, 22.045], [6.921, 1.698, 18.248], [3.123, 5.272, 21.85], [1.353, 4.088, 20.138], [2.984, 4.77, 13.445], [8.371, 2.417, 23.858], [8.373, 9.108, 22.326], [10.12, 2.746, 22.042], [10.143, 5.524, 19.752], [10.123, 7.992, 22.042], [1.373, 9.107, 22.327], [8.368, -0.025, 23.8], [1.999, 4.816, 17.819], [9.068, 6.906, 14.136], [1.422, 9.434, 20.237], [10.119, 1.272, 23.428], [6.622, 2.746, 22.044], [3.157, 0.235, 19.748], [6.625, 5.274, 21.852], [9.91, 1.757, 18.306], [7.866, 8.564, 13.589], [1.111, 2.94, 18.301], [1.557, 1.415, 19.564], [4.875, -0.028, 23.799], [3.125, 2.743, 22.039], [1.374, 2.416, 23.851], [1.296, 8.232, 18.539], [6.621, 0.023, 21.84], [4.874, 7.667, 23.856], [1.31, 6.737, 20.078], [3.124, 7.993, 22.042], [4.718, 8.448, 16.289], [6.625, 6.521, 23.438], [10.508, 6.651, 17.925], [5.239, 2.864, 18.313], [6.622, 1.268, 23.429], [5.569, 3.263, 16.375], [4.725, 4.175, 19.838], [1.366, -0.025, 23.799], [6.742, 0.17, 19.713], [8.364, 1.458, 20.181], [2.971, 5.587, 19.693], [3.126, 7.0, 18.271], [9.386, 5.177, 12.887], [6.666, 1.135, 15.369], [8.37, 5.226, 23.816], [10.122, 6.523, 23.438], [4.87, 2.415, 23.858], [4.874, 3.859, 22.333], [3.121, 0.02, 21.846], [3.434, 2.794, 14.719], [4.874, 5.225, 23.808], [1.239, 2.427, 16.227], [3.053, 9.543, 18.098], [7.178, 0.684, 12.557], [4.867, 5.283, 13.628], [9.722, 1.641, 14.068], [1.998, 5.168, 15.1], [4.864, 1.473, 13.552], [8.356, 6.41, 19.393], [8.208, 5.821, 17.079], [2.781, 8.596, 14.105], [4.838, 1.353, 19.649], [8.33, 7.752, 15.972], [9.833, 4.182, 18.204], [6.538, 9.338, 12.692], [1.244, 6.019, 16.52], [6.278, 6.704, 17.929], [10.01, 5.668, 15.583], [6.838, 9.38, 15.908], [5.474, 9.772, 14.056], [6.947, 4.196, 18.385], [10.351, 9.507, 18.177], [8.415, 2.793, 18.872], [10.203, 3.312, 14.534], [3.079, 9.061, 15.821], [8.257, 3.395, 16.019]]}, "run_times": ["melt and quench of 2 cells with the learned potential PET-MAD, 64 runs (168 atoms): 2,435 to 5,540 s each on 4 vCPUs (AMD EPYC, Intel Xeon).", "r²SCAN relaxation, 128 runs (168 atoms): 388 to 6,854 s each on 16 vCPUs (AMD EPYC, Intel Xeon).", "HSE06 single point, 3 runs (168 atoms): 588 to 840 s each on 16 vCPUs (AMD EPYC)."]}